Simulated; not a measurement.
{"series": "cyclo[CH(CH2CH3)CH2CH2CH2CH2CH2]* → cyclo[C(CH2CH3)CH2CH2CH2CH2CH2]* + H*, on the clean faces of conductors", "what_changes": "the face", "about": "These values are gathered from the members' own records, and the series may have further members that aren't given here. A pair of members is compared in the methods that have both. The methods disagree on it if two put it in opposite orders, each by more than any stated margin, and it's otherwise too close to tell if one is within that margin. Signs are counted likewise. A percentage is null where the mean size is within the margin. Agreement between methods doesn't show that they're right.", "quantities": [{"quantity": "the reaction's energy, in eV", "methods_and_checks": ["Plane-wave PAW DFT. rev-vdW-DF2 made the structures and vibrations, from starts that learned potentials proposed, and r²SCAN+rVV10, optB88-vdW and RPBE are single points on those structures. optB88-vdW is close kin to rev-vdW-DF2, so their agreement shows little, and RPBE has no dispersion, so it binds large fragments too weakly. A star marks what is adsorbed. Each fragment is alone in its cell on a clean face, where a film that grows is crowded and rough. Energies are electronic, with no zero-point energy unless they say so. Against 9 binding energies of H, O and small molecules on Ru, Rh and Ir, derived from measurements, the mean absolute error was 0.33 eV (29% of the mean size) in rev-vdW-DF2, 0.49 (43%) in r²SCAN+rVV10, 0.33 (29%) in optB88-vdW and 0.29 (25%) in RPBE. In rev-vdW-DF2, all of them were too strong. RPBE's error is mostly that of NH₃ and two alkanes, which it binds too weakly or not at all. In rev-vdW-DF2, 7 differences between them of over 0.2 eV (0.61 on average) were 25% off, and 100% had the right sign. So rev-vdW-DF2 missed our pass mark (0.2 eV and 25%, with differences under 50% off and 85% right in sign). Trends between faces are barely tested. No measured case had a halogen, a precursor or a large ligand, or was on Mo or a compound."], "members": [{"member": "Mo(110)", "rev-vdW-DF2": -0.09, "r²SCAN+rVV10": -0.19, "optB88-vdW": 0.1, "RPBE": 0.34}, {"member": "Mo(111)", "rev-vdW-DF2": 0.0, "r²SCAN+rVV10": -0.09, "optB88-vdW": 0.08, "RPBE": 0.51}, {"member": "Mo(321)", "rev-vdW-DF2": -0.47, "r²SCAN+rVV10": -0.6, "optB88-vdW": -0.37, "RPBE": -0.27}, {"member": "Ru(0001)", "rev-vdW-DF2": 0.09, "r²SCAN+rVV10": -0.02, "optB88-vdW": 0.27, "RPBE": 0.65}, {"member": "Ru(10-11)", "rev-vdW-DF2": 0.04, "r²SCAN+rVV10": -0.12, "optB88-vdW": 0.26, "RPBE": 0.47}, {"member": "Ru(10-15)", "rev-vdW-DF2": -0.23, "r²SCAN+rVV10": -0.25, "optB88-vdW": -0.15, "RPBE": 0.16}], "agreement": {"margin": 0.05, "all methods but RPBE": {"on_each_member's_sign": {"agree": 2, "disagree": 3, "too_close_to_tell": 1}, "on_each_pair's_order": {"agree": 12, "disagree": 0, "too_close_to_tell": 3}}, "all methods": {"on_each_member's_sign": {"agree": 1, "disagree": 4, "too_close_to_tell": 1}, "on_each_pair's_order": {"agree": 12, "disagree": 0, "too_close_to_tell": 3}}, "r²SCAN+rVV10 against rev-vdW-DF2": {"on_each_member's_sign": {"agree": 3, "disagree": 0, "too_close_to_tell": 3}, "on_each_pair's_order": {"agree": 13, "disagree": 0, "too_close_to_tell": 2}, "mean_difference": -0.102, "mean_absolute_difference_as_percent_of_the_mean_size": 66.3, "mean_absolute_difference_in_changes_between_members_as_percent_of_their_mean_size": 22.4}, "optB88-vdW against rev-vdW-DF2": {"on_each_member's_sign": {"agree": 3, "disagree": 1, "too_close_to_tell": 2}, "on_each_pair's_order": {"agree": 12, "disagree": 0, "too_close_to_tell": 3}, "mean_difference": 0.142, "mean_absolute_difference_as_percent_of_the_mean_size": 92.4, "mean_absolute_difference_in_changes_between_members_as_percent_of_their_mean_size": 30.0}, "RPBE against rev-vdW-DF2": {"on_each_member's_sign": {"agree": 2, "disagree": 2, "too_close_to_tell": 2}, "on_each_pair's_order": {"agree": 13, "disagree": 0, "too_close_to_tell": 2}, "mean_difference": 0.42, "mean_absolute_difference_as_percent_of_the_mean_size": 273.9, "mean_absolute_difference_in_changes_between_members_as_percent_of_their_mean_size": 58.4}}}, {"quantity": "the barrier, as the rise from the reactants to the highest of them, the top and the products, in eV", "methods_and_checks": ["Plane-wave PAW DFT. rev-vdW-DF2 made the structures and vibrations, from starts that learned potentials proposed, and r²SCAN+rVV10, optB88-vdW and RPBE are single points on those structures. optB88-vdW is close kin to rev-vdW-DF2, so their agreement shows little, and RPBE has no dispersion, so it binds large fragments too weakly. A star marks what is adsorbed. Each fragment is alone in its cell on a clean face, where a film that grows is crowded and rough. Energies are electronic, with no zero-point energy unless they say so. Against 15 barriers of small molecules on Ru, Rh, Ir and NiAl, derived from measurements (three are those of functionals that match molecular beams, one of them RPBE), the mean absolute error was 0.41 eV (46% of the mean size) in rev-vdW-DF2, 0.50 (55%) in r²SCAN+rVV10, 0.35 (39%) in optB88-vdW and 0.16 (18%) in RPBE. On average rev-vdW-DF2 put the 7 from the gas 0.56 eV (77%) too low, the 5 splittings on the surface 0.29 eV (31%) too low and the 3 recombinations 0.28 eV (22%) too high. In rev-vdW-DF2, 29 differences between them of over 0.2 eV (0.87 on average) were 58% off, and 86% had the right sign. So rev-vdW-DF2 missed our pass mark (0.2 eV and 25%, with differences under 50% off and 85% right in sign). RPBE met it. Trends between faces are barely tested. No measured case had a halogen, a precursor or a large ligand, or was on Mo or a silicide."], "members": [{"member": "Mo(110)", "rev-vdW-DF2": 0.98, "r²SCAN+rVV10": 0.99, "optB88-vdW": 1.09, "RPBE": 1.47}, {"member": "Mo(111)", "rev-vdW-DF2": 0.55, "r²SCAN+rVV10": 0.56, "optB88-vdW": 0.66, "RPBE": 0.96}, {"member": "Mo(321)", "rev-vdW-DF2": 0.75, "r²SCAN+rVV10": 0.79, "optB88-vdW": 0.87, "RPBE": 0.96}, {"member": "Ru(0001)", "rev-vdW-DF2": 0.93, "r²SCAN+rVV10": 0.91, "optB88-vdW": 1.07, "RPBE": 1.28}, {"member": "Ru(10-11)", "rev-vdW-DF2": 0.86, "r²SCAN+rVV10": 0.82, "optB88-vdW": 0.97, "RPBE": 1.33}, {"member": "Ru(10-15)", "rev-vdW-DF2": 0.61, "r²SCAN+rVV10": 0.64, "optB88-vdW": 0.71, "RPBE": 0.97}], "agreement": {"margin": 0.05, "all methods but RPBE": {"on_each_member's_sign": {"agree": 6, "disagree": 0}, "on_each_pair's_order": {"agree": 12, "disagree": 0, "too_close_to_tell": 3}}, "all methods": {"on_each_member's_sign": {"agree": 6, "disagree": 0}, "on_each_pair's_order": {"agree": 9, "disagree": 0, "too_close_to_tell": 6}}, "r²SCAN+rVV10 against rev-vdW-DF2": {"on_each_member's_sign": {"agree": 6, "disagree": 0}, "on_each_pair's_order": {"agree": 13, "disagree": 0, "too_close_to_tell": 2}, "mean_difference": 0.005, "mean_absolute_difference_as_percent_of_the_mean_size": 3.2, "mean_absolute_difference_in_changes_between_members_as_percent_of_their_mean_size": 17.1}, "optB88-vdW against rev-vdW-DF2": {"on_each_member's_sign": {"agree": 6, "disagree": 0}, "on_each_pair's_order": {"agree": 13, "disagree": 0, "too_close_to_tell": 2}, "mean_difference": 0.115, "mean_absolute_difference_as_percent_of_the_mean_size": 14.7, "mean_absolute_difference_in_changes_between_members_as_percent_of_their_mean_size": 7.1}, "RPBE against rev-vdW-DF2": {"on_each_member's_sign": {"agree": 6, "disagree": 0}, "on_each_pair's_order": {"agree": 10, "disagree": 0, "too_close_to_tell": 5}, "mean_difference": 0.382, "mean_absolute_difference_as_percent_of_the_mean_size": 48.9, "mean_absolute_difference_in_changes_between_members_as_percent_of_their_mean_size": 56.2}}}]}